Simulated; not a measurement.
{"formula": "Li2BaSb2", "space_group": "I4/mmm", "property": "electric field gradients and quadrupole couplings", "method": {"name": "r²SCAN+rVV10", "program": "dft", "known_error": "In our tests on 74 crystals, 83 quadrupole couplings of various elements lay typically 10% from the measured ones, and within 25% four times in five, though small ones can be far off."}, "notes": ["The gradients are for atoms at rest. Vzz is the tensor's principal value of largest size. A coupling is the size of eQVzz/h, for the isotope's tabulated quadrupole moment Q (Stone, IAEA, INDC(NDS)-0833, 2021).", "Spin–orbit coupling is left out, which can move the gradients at and beside Sb. In our tests it moved some heavy elements' by next to nothing, and Bi's in Bi₂Se₃ by over half."], "caution": "The crystal's structure or ground state is in some doubt; see the notes after the results.", "values": {"sites": {"Li": {"Vzz_1e21_V_per_m2": -0.033, "asymmetry": 0.0, "isotope": "7Li", "quadrupole_coupling_size_MHz": 0.032, "highest_NQR_line_MHz": 0.016}, "Ba": {"Vzz_1e21_V_per_m2": 4.41, "asymmetry": 0.0, "isotope": "137Ba", "quadrupole_coupling_size_MHz": 25.2, "highest_NQR_line_MHz": 12.6}, "Sb": {"Vzz_1e21_V_per_m2": 44.5, "asymmetry": 0.0, "Vzz_axis": "along c (towards a neighbouring Sb)", "isotope": "121Sb", "quadrupole_coupling_size_MHz": 584, "highest_NQR_line_MHz": 175}}}, "structure": {"cell": {"a": 4.795, "c": 11.654}, "sites": [["Li", "4d", 0, 0.5, 0.25], ["Ba", "2a", 0, 0, 0], ["Sb", "4e", 0, 0, 0.3769]], "relaxed_in": "r²SCAN+rVV10", "starting_structure": "a calculated one from the Open Quantum Materials Database"}, "ground_state": {"method": "r²SCAN+rVV10", "program": "dft", "energy_above_hull_meV_per_atom": 0, "magnetic_order": "none"}, "notes_on_the_results": {"notes": ["By Löwdin's projections, Sb's p orbital along the axis of Vzz holds 1.00 electrons, and the two across it 1.53 each on average. These counts move charge from anions to cations, so they compare only between sites with like neighbours, and to about 0.03 electron. In our tests such counts followed large changes of a gradient, but not always those of about 10%.", "The remaining notes are on the crystal's structure and ground state.", "In r²SCAN+rVV10, a gap as narrow as this crystal's is often half the real one, or less."]}, "run_times": {"this_property": ["r²SCAN+rVV10 single point with electric field gradients (5 atoms, 864 k-points): 24 s on 4 vCPUs (Intel Xeon).", "r²SCAN+rVV10 single point (5 atoms, 864 k-points): 24 s on 4 vCPUs (Intel Xeon).", "Together these used 3.2 vCPU-minutes."]}}